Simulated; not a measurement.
{"formula": "V3MoO6", "space_group": "R3", "property": "band gap and magnetic moments under pressure", "method": {"name": "r²SCAN+U (U = 1 eV on V and 2.7 eV on Mo), from cells of slightly less and more volume with the shape and atoms relaxed, at 0 K", "program": "our DFT code", "known_error": "In our tests of r²SCAN on nine mostly stiff crystals without moments, the gap's dE/d ln V was on average 1.0 eV from the measured one and its dE/dP 7 meV per GPa, though a soft crystal's error per GPa can be many times that, and those tests say nothing of a magnet's slopes."}, "notes": ["The remaining notes are on the crystal's structure and ground state.", "The gap in r²SCAN+U may be too narrow, but a U on Mo or W can also open a gap in a crystal that is really a metal.", "r²SCAN+U can choose the wrong magnetic order, or give one to a crystal that really has none.", "In r²SCAN+U, our DFT code puts Mo₂O₃, of which our lists have no measured sample, 0.2 eV per Mo below a mixture of Mo and MoO₂, while VASP, whose U acts on differently defined d orbitals, puts it 0.1 above. So the energy of a reaction in which trivalent Mo changes its valence is unsure by a few tenths of an eV per Mo, which can bear on the energy above the hull."], "structure": {"cell": {"a": 5.098, "c": 14.123}, "sites": [["V", "3a", 0, 0, 0], ["V", "3a", 0, 0, 0.1992], ["V", "3a", 0, 0, 0.5005], ["Mo", "3a", 0, 0, 0.6973], ["O", "9b", 0.0048, 0.687, 0.5975], ["O", "9b", 0.0143, 0.3066, 0.1011]], "relaxed_in": "r²SCAN+U (U = 1 eV on V and 2.7 eV on Mo)", "starting_structure": "a calculated one from the Materials Project"}, "values": {"gap_slope_with_pressure_meV_per_GPa": -14.2, "gap_slope_with_log_volume_eV": 3.07, "least_direct_gap_slope_with_log_volume_eV": 3.05, "log_moment_slope_with_log_volume": 0.39, "hydrostatic_bulk_modulus_GPa": 216}, "ground_state": {"method": "r²SCAN+U", "program": "our DFT code", "energy_above_hull_meV_per_atom": 13, "band_gap_eV": 0.82, "magnetic_order": "antiferromagnetic"}, "notes_on_the_results": {"notes": ["With 2% less and more volume (steps of 0.02 in ln V), and the shape and atoms relaxed, in the same magnetic order, the pressure changes by +4.50 and −4.14 GPa, which is a bulk modulus of 216 GPa. Each 1% of volume changes a by 0.35% and c by 0.31%.", "The r²SCAN+U gap changes by −64 meV when squeezed and by +59 meV when stretched, so dE/d ln V is 3.07 eV and dE/dP is −14.2 meV per GPa.", "The least direct gap changes by −63 meV when squeezed and by +59 meV when stretched, so its dE/d ln V is 3.05 eV and its dE/dP is −14.1 meV per GPa.", "The integral of the spin density's size, which is 0.85 μB per atom, changes by −0.79% when squeezed and by +0.76% when stretched, so d ln m/d ln V is 0.39."]}, "run_times": {"this_property": ["Our DFT code, r²SCAN+U relaxation in a fixed cell, 5 runs (20 atoms, 242 k-points, spin-polarised): from 25 s (1 step) to 2.5 min (6 steps) on 16 vCPUs (AMD EPYC), summing to 7.1 min.", "Our DFT code, r²SCAN+U single point with band energies, 3 runs (20 atoms, 242 k-points, spin-polarised): from 35 s (bands at 35 k-points) to 53 s (bands at 29 k-points) on 16 vCPUs, summing to 2.1 min.", "Together these used 2.5 vCPU-hours."]}}